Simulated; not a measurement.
{"formula": "In2Sn2Bi3", "space_group": "Cmmm", "property": "Bader charges", "method": {"name": "r²SCAN+rVV10, with Bader's analysis of the density", "program": "our DFT code", "known_error": "In our tests on over 100 crystals, our DFT code's and VASP's mean charges of an element differed by 0.01 e in the median, and by about 0.3 e at most, in perchlorates, where our DFT code's match a calculation with all the electrons."}, "notes": ["A Bader charge is not an oxidation state: in a salt it's usually smaller, and in an alloy it also counts how the atoms share the space.", "Our own script averages the atoms' charges, and gives any maximum of the density on a bond between two like atoms of a non-metal or metalloid to those atoms.", "Electrons between the atoms, as in an electride, count as an atom's unless the density has a maximum there.", "The values leave out spin–orbit coupling."], "structure": {"cell": {"a": 4.352, "b": 29.036, "c": 3.278}, "sites": [["In", "4i", 0, 0.3612, 0], ["Sn", "4j", 0, 0.0779, 0.5], ["Bi", "2c", 0.5, 0, 0.5], ["Bi", "4j", 0, 0.2103, 0.5]], "relaxed_in": "r²SCAN+rVV10", "starting_structure": "a calculated one from the Alexandria database"}, "values": {"mean_charges_e": {"In": 0.17, "Sn": -0.03, "Bi": -0.1}, "mean_basin_volumes_Å3": {"In": 25.6, "Sn": 28.9, "Bi": 32.7}}, "ground_state": {"method": "r²SCAN+rVV10", "program": "our DFT code", "energy_above_hull_meV_per_atom": 100, "magnetic_order": "none"}, "run_times": {"this_property": ["Our DFT code, r²SCAN+rVV10 single point with Bader charges (7 atoms, 432 k-points): 31 s on 4 vCPUs (AMD EPYC)."]}}